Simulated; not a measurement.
{"material": "amorphous Zn₄₇Sn₃₇Ga₁₆ oxide", "family": "amorphous oxide semiconductors", "design": {"base": "Zn", "second": "Sn", "second_percent": 37, "third": "Ga", "third_percent": 16, "fourth": null, "fourth_percent": 0}, "nominal_atomic_percent": {"Ga": 6.53, "O": 59.18, "Sn": 15.1, "Zn": 19.18}, "method": "One cell of this glass, which learned potentials quenched from the melt and DFT then relaxed. One cell's values scatter about the glass's. Springs kept the hot anions from pairing. So fast a quench leaves more disorder than a real glass has, and the composition may really crystallise or unmix. VASP then calculated the cells in r²SCAN+rVV10 at one k-point, without spin. A cell counts as relaxed if no force is over 0.15 eV/Å. A learned potential proposes how the ions follow a strain or a field, and directions in which it slides are pinned. That can leave one cell's modulus a fifth too high. The moduli are Voigt's averages, an upper bound. Neighbours are counted within 1.32 times the cation's usual distance to its three nearest anions, and their means are over the cations. The mean bond length averages each kind of bond's median. The formation energy is from the elements' crystals and molecules, whose runs had their own cutoff and k-meshes, with no correction. The electrons' responses are plain r²SCAN's. The spectrum is of independent electrons on a finer mesh, with the empty bands raised by HSE06's shift. Tauc's line is fitted where α is 30,000 to 200,000 per cm, and no gap is given where it ends well below the cells' lowest transitions. The index is at 633 nm, from ε∞ in a finite field, with that spectrum's dispersion.", "check_against_measurements": {"summary": "Against measurements on dense films and bulk glasses of oxides and oxynitrides, this method's mean error, and its root-mean-square error in a change, were: density 1% low and 5% (45 cases); Young's modulus 18% low and 21% (29 cases); index 1% high and 3% (34 cases); dielectric constant κ 3% low and 37% (76 cases); Tauc gap 13% low and 23% (31 cases, and 1 with no value). Over amorphous materials of all sorts, they were 1% high and 2% for 50 bond lengths, and 1% high and 13% for 53 coordination numbers. No formation energy or thermal conductivity was compared.", "properties": {"density": {"bar": "met", "least_change_taken_as_resolved": "12%"}, "Young's modulus": {"bar": "missed, with an error in a change of 21% (23% among films), against a bar of 11% and 64% for predicting no change", "least_change_taken_as_resolved": "26%"}, "refractive index": {"bar": "missed, with an error in a change of 4.1% among films, against a bar of 3.5% and 19% for predicting no change", "least_change_taken_as_resolved": "7%"}, "dielectric constant κ": {"bar": "missed, with an error in a change of 37% (45% among films), against a bar of 15% and 90% for predicting no change", "least_change_taken_as_resolved": "57%"}, "mean bond length": {"bar": "missed, with an error in a change of 2.7% among films, against a bar of 2% and 22% for predicting no change", "least_change_taken_as_resolved": "4%"}, "mean coordination number": {"bar": "missed, with an error in a change of 13% (15% among films), against a bar of 10% and 69% for predicting no change", "least_change_taken_as_resolved": "17%"}}}, "atoms_in_the_cell": {"Ga": 6, "O": 58, "Sn": 15, "Zn": 19}, "density_g_per_cm3": 5.938, "youngs_modulus_gpa": 105.858, "mean_coordination": 4.825, "mean_bond_length_angstrom": 2.002, "formation_energy_ev_per_atom": -1.702, "bulk_modulus_gpa": 92.814, "shear_modulus_gpa": 40.407, "failures": [], "structure_from_the_learned_potential": {"cubic_cell_side_angstrom": 10.729, "positions_angstrom": {"Ga": [[0.585, 2.893, 6.439], [2.233, 0.413, 7.984], [2.967, 7.494, 8.453], [5.077, 2.091, 2.065], [3.219, 8.284, 3.415], [8.807, 1.999, 4.438]], "O": [[7.049, 8.629, 2.987], [0.108, 6.729, 0.049], [8.057, 0.427, 3.884], [5.266, 3.35, 9.061], [7.123, 5.341, 7.139], [6.329, 0.803, 9.373], [7.991, 8.988, 10.642], [3.661, 1.502, 7.257], [10.653, 4.679, 4.231], [5.38, 5.937, 9.624], [8.523, 3.03, 8.935], [0.115, 10.121, 4.67], [9.128, 0.195, 8.266], [0.165, 1.618, 0.123], [6.756, 2.187, 6.821], [8.07, 3.576, 4.918], [8.443, 9.257, 6.057], [10.101, 1.935, 3.125], [0.36, 9.41, 9.884], [1.941, 1.576, 2.619], [5.362, 9.101, 10.228], [9.191, 6.411, 5.349], [5.838, 10.661, 6.059], [10.054, 4.164, 7.077], [4.401, 3.931, 6.334], [7.059, 6.769, 1.058], [1.764, 7.437, 2.486], [2.952, 0.605, 9.676], [1.162, 4.407, 1.606], [6.758, 5.66, 3.798], [6.721, 8.076, 8.113], [9.571, 6.666, 2.644], [2.867, 4.463, 9.621], [6.125, 3.229, 0.977], [1.422, 7.001, 5.43], [1.239, 6.78, 8.218], [1.101, 2.021, 8.02], [8.28, 0.972, 0.548], [4.415, 5.563, 1.57], [10.088, 9.345, 1.679], [4.061, 6.794, 4.183], [3.929, 6.451, 7.201], [1.741, 4.534, 6.628], [6.209, 7.981, 5.548], [4.507, 8.337, 2.151], [2.936, 9.642, 4.553], [1.03, 10.003, 7.195], [8.876, 4.127, 1.866], [2.267, 10.004, 1.279], [1.518, 2.173, 5.065], [3.65, 2.568, 0.856], [5.035, 2.019, 3.886], [5.312, 0.341, 1.581], [2.696, 7.636, 10.313], [2.708, 4.481, 3.855], [9.422, 6.983, 7.811], [3.375, 9.113, 7.607], [9.642, 1.748, 6.103]], "Sn": [[6.96, 9.664, 4.656], [6.538, 7.503, 10.018], [3.255, 5.467, 5.499], [7.796, 7.222, 6.606], [8.117, 3.631, 7.036], [0.118, 5.968, 6.671], [2.08, 1.252, 0.668], [5.733, 6.828, 2.648], [1.127, 3.285, 3.361], [8.642, 5.124, 3.68], [9.98, 10.489, 6.458], [1.015, 8.467, 0.824], [4.622, 4.327, 0.009], [5.023, 1.998, 5.806], [6.657, 10.47, 0.332]], "Zn": [[10.452, 7.892, 9.032], [5.319, 5.081, 7.833], [2.945, 3.499, 7.928], [9.411, 2.379, 1.321], [10.179, 5.342, 1.213], [5.158, 8.803, 6.984], [10.114, 1.908, 9.03], [1.79, 0.414, 4.178], [3.817, 9.123, 0.522], [0.375, 6.744, 3.78], [9.869, 10.578, 3.077], [2.648, 5.546, 2.22], [8.506, 8.07, 1.774], [4.576, 1.526, 9.138], [7.094, 2.627, 10.128], [9.565, 10.392, 10.502], [1.626, 5.757, 10.072], [7.249, 0.459, 7.696], [2.049, 8.807, 6.037]]}}, "structure_relaxed_by_dft": {"cubic_cell_side_angstrom": 10.691, "positions_angstrom": {"Ga": [[0.579, 2.871, 6.414], [2.266, 0.325, 7.971], [2.98, 7.455, 8.462], [5.055, 2.095, 2.058], [3.206, 8.264, 3.412], [8.763, 1.999, 4.415]], "O": [[7.026, 8.611, 2.923], [0.08, 6.721, 0.038], [8.017, 0.428, 3.846], [5.279, 3.35, 9.034], [7.099, 5.339, 7.139], [6.319, 0.795, 9.357], [7.983, 8.939, 10.576], [3.657, 1.481, 7.25], [10.607, 4.639, 4.227], [5.287, 5.965, 9.575], [8.508, 3.029, 8.924], [0.13, 10.084, 4.65], [9.098, 0.182, 8.246], [0.169, 1.625, 0.123], [6.741, 2.162, 6.805], [8.02, 3.571, 4.914], [8.406, 9.222, 5.991], [10.076, 1.932, 3.115], [0.403, 9.403, 9.846], [1.957, 1.569, 2.617], [5.352, 9.061, 10.194], [9.163, 6.382, 5.325], [5.796, 10.617, 6.025], [10.015, 4.15, 7.066], [4.393, 3.915, 6.31], [7.038, 6.706, 1.026], [1.743, 7.419, 2.496], [2.968, 0.575, 9.671], [1.144, 4.396, 1.577], [6.726, 5.642, 3.796], [6.686, 8.069, 8.057], [9.523, 6.639, 2.635], [2.843, 4.43, 9.577], [6.116, 3.237, 0.987], [1.41, 6.973, 5.413], [1.241, 6.76, 8.202], [1.124, 1.986, 7.989], [8.256, 0.949, 0.566], [4.397, 5.535, 1.573], [10.057, 9.311, 1.664], [4.048, 6.761, 4.164], [3.927, 6.47, 7.148], [1.737, 4.519, 6.605], [6.174, 7.945, 5.489], [4.498, 8.317, 2.148], [2.968, 9.615, 4.582], [1.001, 9.925, 7.186], [8.817, 4.108, 1.851], [2.253, 9.971, 1.313], [1.54, 2.164, 5.05], [3.633, 2.58, 0.847], [5.029, 2.023, 3.878], [5.27, 0.334, 1.575], [2.689, 7.596, 10.32], [2.701, 4.463, 3.825], [9.385, 6.986, 7.774], [3.352, 9.112, 7.626], [9.611, 1.739, 6.081]], "Sn": [[6.906, 9.634, 4.602], [6.527, 7.474, 9.954], [3.248, 5.437, 5.473], [7.763, 7.211, 6.56], [8.079, 3.622, 7.028], [0.12, 5.944, 6.66], [2.076, 1.246, 0.671], [5.711, 6.797, 2.623], [1.128, 3.27, 3.341], [8.607, 5.099, 3.668], [9.939, 10.443, 6.43], [1.018, 8.433, 0.822], [4.6, 4.324, 0.002], [5.006, 1.984, 5.798], [6.642, 10.417, 0.35]], "Zn": [[10.423, 7.91, 8.974], [5.284, 5.07, 7.798], [2.888, 3.43, 7.908], [9.369, 2.367, 1.311], [10.116, 5.33, 1.19], [5.109, 8.771, 6.925], [10.101, 1.913, 8.995], [1.817, 0.41, 4.178], [3.81, 9.135, 0.53], [0.34, 6.766, 3.785], [9.844, 10.545, 3.058], [2.621, 5.554, 2.205], [8.489, 8.031, 1.728], [4.572, 1.527, 9.123], [7.072, 2.62, 10.101], [9.543, 10.363, 10.434], [1.587, 5.708, 10.044], [7.217, 0.426, 7.681], [2.031, 8.751, 6.029]]}}, "run_times": ["melt and quench on the learned potential PET-MAD-S 1.6 (with VASP's single points, to correct its pressure), 6 runs (98 to 103 atoms): 1,836 to 3,783 s each on 16 vCPUs (AMD EPYC, Intel Xeon).", "r²SCAN+rVV10 relaxation in VASP, 6 runs (98 to 103 atoms): 551 to 1,131 s each on 16 vCPUs (AMD EPYC, Intel Xeon).", "r²SCAN response to a field in VASP, 4 runs (98 to 103 atoms): 1,974 to 4,562 s each on 16 vCPUs (AMD EPYC, Intel Xeon).", "r²SCAN+rVV10 force constants in VASP, 4 runs (98 to 103 atoms): 1,300 to 1,887 s each on 16 vCPUs (AMD EPYC, Intel Xeon).", "r²SCAN+rVV10 elastic constants in VASP, 6 runs (98 to 103 atoms): 2,944 to 5,923 s each on 16 vCPUs (AMD EPYC, Intel Xeon).", "HSE06 levels in VASP, 4 runs (98 to 103 atoms): 243 to 395 s each on 16 vCPUs (AMD EPYC, Intel Xeon).", "r²SCAN optical spectrum in VASP, 4 runs (98 to 103 atoms): 1,292 to 2,083 s each on 16 vCPUs (AMD EPYC, Intel Xeon)."]}